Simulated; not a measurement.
{"formula": "Cr2F5", "space_group": "C2/c", "property": "orbital make-up of the electronic states", "method": {"name": "r²SCAN+U (U = 1 eV on Cr), with Löwdin's projections of the states", "program": "our DFT code", "known_error": "In our tests on eleven compounds of Cr to Ni, VASP's U, which acts on other orbitals than our DFT code's, gave the d states 1 to 9 points more of the valence edge, in one made the lowest empty state another band's, and moved the d states' centre up by up to 0.4 eV and the anion's p down by up to 0.6 in the five where those were compared, while another choice of orbitals often changes a share by 10 to 60% of itself."}, "notes": ["Our DFT code projects the states on free atoms' orbitals, made orthogonal by Löwdin's method, and our own script averages over energy, so counts and shares are approximate.", "A shell's centre is the mean energy of the middle 80% of its filled states, over all its element's atoms, and its marks are the means around their 10% and 90% points. Its count includes its share of the bonds, so a formally empty shell has one too.", "What a shell has below the lowest energy that is counted, as in the 2s bands of N, O and F, is left out, so its count can be short.", "Energies are from the valence-band top, and states are counted down to −12 eV. A shell may have gaps between its marks, so its centre is a mean and needn't be a level. Weight in a distant band can pull a mark far out, and the centre too.", "The U lowers the filled states of the shell that it acts on and raises the empty ones, so these figures depend on its size.", "The shares of the highest filled and the lowest empty state are means over any states that are degenerate with them. Those within 0.3 eV can differ, since a flatter band nearby can outweigh that state.", "The rest of the states lies in shells that aren't named, such as most elements' outer s, or in no orbital, as between the atoms. Most metals' empty p shells aren't projected on, so their neighbours' counts and shares take in part of that weight.", "The remaining notes are on the crystal's structure and ground state.", "In our tests on five chlorides and bromides, the gap in r²SCAN with a U was up to 1.5 eV too narrow. We have tested no fluoride, whose gap may be several eV too narrow.", "r²SCAN+U can choose the wrong magnetic order, or give one to a crystal that really has none."], "caution": "The crystal's structure or ground state is in some doubt; see the notes after the results.", "structure": {"cell": {"a": 7.809, "b": 7.456, "c": 7.131, "beta": 120.53}, "sites": [["Cr", "4c", 0.25, 0.25, 0], ["Cr", "4d", 0.25, 0.25, 0.5], ["F", "4e", 0, 0.1842, 0.25], ["F", "8f", 0.1326, 0.2232, 0.6787], ["F", "8f", 0.1811, 0.4957, 0.4603]], "relaxed_in": "r²SCAN+U (U = 1 eV on Cr)", "starting_structure": "a measured one from the Crystallography Open Database"}, "values": {"filled_shells": {"Cr 3d": {"electrons_per_atom": 4.0, "centre_eV": -2.72, "lower_mark_eV": -7.1, "upper_mark_eV": -0.4}, "F 2p": {"electrons_per_atom": 5.6, "centre_eV": -5.83, "lower_mark_eV": -7.4, "upper_mark_eV": -4.3}}, "shares_within_0.3_eV_of_the_valence_band_top_percent": {"Cr 3d": 84, "F 2p": 9, "the rest": 7}, "shares_within_0.3_eV_of_the_conduction_band_bottom_percent": {"Cr 3d": 80, "F 2p": 10, "the rest": 10}, "shares_of_the_highest_filled_state_percent": {"Cr 3d": 81, "F 2p": 13, "the rest": 6}, "shares_of_the_lowest_empty_state_percent": {"Cr 3d": 81, "F 2p": 9, "the rest": 10}}, "ground_state": {"method": "r²SCAN+U", "program": "our DFT code", "energy_above_hull_meV_per_atom": 10, "magnetic_order": "antiferromagnetic"}, "notes_on_the_results": {"notes": ["The remaining notes are on the crystal's structure and ground state.", "The lowest calculated mixture of competing phases rests on the fitted energy of Cr, with which that metal's compounds are usually off by 0.1 eV for each of its atoms, and seldom by over 0.3. Alloys and other metal-rich compounds of Cr are left out in r²SCAN+U, and one of them might lower the mixture.", "In rougher runs, whose k-points may differ, another magnetic order has nearly the lowest one's energy, and a gap in r²SCAN+U that is about 0.4 eV wider.", "The electrons with a U may settle in several states, and this is the lowest that a search found in this cell."]}, "run_times": {"this_property": ["Our DFT code, r²SCAN+U single point with density of states (28 atoms, 4×4×4 k-mesh, 648-point k-mesh for the density of states, spin-polarised): 1.8 min on 16 vCPUs (AMD EPYC)."]}}